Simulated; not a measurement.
{"formula": "CdSn2F6·6H2O", "space_group": "P-1", "property": "lattice thermal conductivity", "of": {"temperature_K": 300}, "method": {"name": "the phonons' Boltzmann equation with three-phonon, four-phonon and isotope scattering, and wave-like tunnelling between branches, on forces from r²SCAN+rVV10", "program": "The DFT code, phono3py 4.13 and FourPhonon 1.3, with our own scripts for the force constants", "known_error": "In our tests near 300 K, some in PBEsol, crystals that were too anharmonic for this method or had imaginary modes came out at 0.3 to 4 times the measured value."}, "notes": ["The crystal is taken as perfectly ordered, and any mixing of its elements on one kind of site, as in a solid solution, would usually lower the conductivity, and greatly if their masses differ widely.", "An element's sites are numbered in the order in which the structure lists them.", "Wavevectors q are in the reciprocal axes of the conventional cell.", "The values leave out spin–orbit coupling.", "The remaining notes are on the crystal's structure and ground state.", "In a crystal of molecules, the gap in r²SCAN+rVV10 was typically 35 to 45% narrower than by G₀W₀ in our tests."], "caution": "Some of these results are doubtful; see the notes after them.", "values": {"conductivity_W_per_m_K": null}, "structure": {"cell": {"a": 6.562, "b": 7.064, "c": 7.031, "alpha": 78.27, "beta": 80.32, "gamma": 69.72}, "sites": [["Cd", "1a", 0, 0, 0], ["Sn", "2i", 0.3437, 0.3284, 0.3815], ["O", "2i", 0.1855, 0.8295, 0.2629], ["O", "2i", 0.2208, 0.7404, 0.8233], ["O", "2i", 0.2242, 0.1859, 0.8744], ["H", "2i", 0.0933, 0.7938, 0.3803], ["H", "2i", 0.1297, 0.7149, 0.7399], ["H", "2i", 0.2578, 0.264, 0.9586], ["H", "2i", 0.2583, 0.6181, 0.9243], ["H", "2i", 0.2671, 0.9076, 0.2988], ["H", "2i", 0.3632, 0.0994, 0.8163], ["F", "2i", 0.0301, 0.3004, 0.4165], ["F", "2i", 0.2993, 0.4131, 0.0884], ["F", "2i", 0.4298, 0.0341, 0.3157]], "relaxed_in": "r²SCAN+rVV10", "starting_structure": "a calculated one from the Materials Project"}, "ground_state": {"method": "r²SCAN+rVV10", "program": "dft", "energy_above_hull_meV_per_atom": 0, "magnetic_order": "none"}, "notes_on_the_results": {"notes": ["The conductivity isn't settled, since at 300 K the calculated widths of its phonons are on average 20.3% of their frequencies, counting none as over 100%, and we trust this perturbation theory only up to 8%. Without four-phonon scattering, whose calculated rates are unsure once they are so high, the mean width would be 8.6%. The fitted force constants give no imaginary phonon.", "Much of the heat would pass by tunnelling between modes, which this method overestimates in a crystal of weakly bound layers, chains or molecules. The solution itself came to 1.29 W/(m K), as a mean over directions. That and the figures below may be far off, and count as no values. In our tests, crystals that were too anharmonic mostly came out at 0.4 to 0.9 times their measured conductivities, but CuI at 4 times. The force constants were fitted to the forces in 142 randomly displaced supercells, with Born charges found by perturbation theory with r²SCAN.", "By direction, the solution came to 1.33 W/(m K) along a, 1.26 along b and 1.44 along c, and its principal values are 1.01, 1.41 and 1.46. The lowest lies 29° from the normal to a and c. The lowest isn't settled, since much of it is tunnelling between modes, which this method overestimates across weakly bound layers or chains. The middle principal value, 1.41, may be too high, since 85% of it is tunnelling between modes, which this method overestimates across weakly bound chains or molecules.", "The heat capacity is 2.21 MJ/(m³ K). In displacements as large as classical thermal motion's, the cubic forces are 26% of the harmonic ones. The strongest bonds set that figure, which says little of a loosely held atom. Over all the modes, most of which carry little heat, the phonons' widths are on average 20.3% of their frequencies, and would be 8.6% without four-phonon scattering. Four-phonon collisions make 35% of the scattering of those that carry the heat.", "Half of the heat is carried by phonons below 33 cm⁻¹, and nine tenths below 305, in a spectrum that reaches 3525 and whose widest gap runs from 1660 to 3329. Half is carried by free paths of over 1.2 nm, in modes that hold 1.7% of the heat capacity. Half is carried by phonons that are faster than 1.4 km/s, and half by those that live longer than 1.1 ps. These medians follow whichever modes still carry the heat, so more scattering can raise them.", "By frequency, in steps of 50 cm⁻¹ from zero, the shares of the heat are 63, 10, 3, 5, 5, 4, 2, 3 and 2%, with 3% above 450. By branch, counted from the lowest at each wavevector, the first 6 carry 18, 22, 19, 2, 3 and 2%, and the other 75 together 34%.", "These are the 8 modes with the largest shares of the heat on this mesh of 175 wavevectors, each with its number of equivalent wavevectors, its frequency, speed and lifetime, and their joint share: branch 3 at q = (0, 0, 1/5), ×2, 28 cm⁻¹, 2.7 km/s, 4.2 ps, 4.9%; branch 2 at q = (0, 1/5, 0), ×2, 16 cm⁻¹, 2.0 km/s, 5.5 ps, 3.2%; branch 2 at q = (1/7, 0, 0), ×2, 12 cm⁻¹, 1.8 km/s, 7.5 ps, 2.8%; branch 3 at q = (1/7, 0, 0), ×2, 19 cm⁻¹, 2.6 km/s, 2.8 ps, 2.1%; branch 2 at q = (1/7, 1/5, 0), ×2, 17 cm⁻¹, 1.6 km/s, 5.6 ps, 2.1%; branch 3 at q = (1/7, 0, 1/5), ×2, 33 cm⁻¹, 2.4 km/s, 2.5 ps, 1.8%; branch 2 at q = (0, 0, 1/5), ×2, 16 cm⁻¹, 1.7 km/s, 3.7 ps, 1.7%; branch 1 at q = (0, 1/5, 0), ×2, 12 cm⁻¹, 1.4 km/s, 5.3 ps, 1.6%. The modes nearest Γ also stand for the longer waves that the mesh misses, so their shares, and those of the lowest frequencies, depend on the mesh. The four-phonon rates are sampled at random, so the lifetime and share of a mode that is scattered mostly that way can be far off.", "It would be 11% higher without four-phonon scattering, the same with one isotope of each element, and the same by relaxation times, which treat every collision as resisting the flow. Tunnelling between modes gives 84% of it, or 1.1 W/(m K), which is left out of the shares of the heat above. Our own correction for the longest sound waves, which phono3py's mesh samples poorly, gives 2% of the conductivity. In grains of 100 nm, whose walls scatter every phonon, it is 1.29 W/(m K), or 100% as much. That includes 1.1 W/(m K) of tunnelling, which was calculated again with the walls' scattering added to the modes' widths. Of the heat in those grains, tunnelling aside, half is carried below 34 cm⁻¹ and nine tenths below 310, and the lowest three branches carry 57%. Tunnelling isn't calculated again for the mean values without four-phonon scattering and with one isotope of each element, but is held at 1.1 W/(m K).", "By the fitted force constants, the lowest optical mode at Γ is 57 cm⁻¹, with 54% of its kinetic energy on Sn, 30% on F (22% on F2) and 14% on O; and the lowest mode of the waves that double the cell, at q = (1/2, 1/2, 1/2), is 14 cm⁻¹, with 43% of its kinetic energy on F (26% on F3), 25% on Sn, 16% on O and 13% on Cd. Under 40 cm⁻¹ the fit can be off by tens of cm⁻¹, and can hide a weak instability. A mode can be low because its atoms are heavy, so these shares needn't show which atom is held most loosely.", "At 300 K its phonons are strongly damped. Heat then also shifts their frequencies, which is left out, and can change the value by a third or more. The widths and the four-phonon share may be too high, and the conductivity too low, since the crystal has stiff bonds, with phonons up to 3525 cm⁻¹, and where such bonds swing, as in a molecular ion, this method can overstate four-phonon scattering. Hydrogen's zero-point motion is large, and its effect on the force constants is left out. In our test, r²SCAN gave LiH 1.5 times its measured conductivity, and NaH 3 times a pressed pellet's.", "In its harmonic spectrum, by frozen waves, a mode at Γ or on the zone's boundary is too soft, beside the calculation's noise, to be sure of its frequency or that it's real."]}, "run_times": {"this_property": ["Drawing of randomly displaced supercells: 6 s on 4 vCPUs (Intel Xeon).", "r²SCAN+rVV10 single point, 146 runs: from 6 s (81 atoms, 4 k-points) to 36 s (135 atoms, 4 k-points) on 16 vCPUs (Intel Xeon), summing to 37 min.", "r²SCAN DFPT permittivity and Born charges with their ground state (27 atoms, 36 k-points, further k-points of its own for the field's response): 26 s on 16 vCPUs (Intel Xeon).", "phono3py and FourPhonon, phonon Boltzmann transport with three-phonon scattering and randomly sampled four-phonon processes, after a fit of force constants to given forces (27 atoms, 175 three-phonon q-points): 31 min on 16 vCPUs (AMD EPYC).", "Together these used 18 vCPU-hours."]}}